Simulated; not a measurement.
{"formula": "LuSi", "space_group": "Cmcm", "property": "relaxed structure and ground state", "method": {"name": "PBE", "program": "dft", "in_general": "The crystal is relaxed with density functional theory in a plane-wave PAW code, using PBE, a GGA functional, with spin. DFT starts from a learned potential's guess (PET-MAD or PET-OMat) where that lies near the starting structure, and from the starting structure too where the guess goes far. A few collinear magnetic orders are tried wherever a moment survives, and the relaxation keeps the starting symmetry unless such an order lowers it. All this is at 0 K, for perfectly ordered crystals, without zero-point energy, spin–orbit coupling, a Hubbard U or long-range dispersion forces."}, "structure": {"cell": {"a": 4.151, "b": 10.274, "c": 3.758}, "sites": [["Lu", "4c", 0, 0.1406, 0.25], ["Si", "4c", 0, 0.421, 0.25]], "relaxed_in": "PBE", "starting_structure": "a calculated one from the Materials Project", "before_relaxation": {"space_group": "Cmcm", "cell": {"a": 4.155, "b": 10.261, "c": 3.744}, "sites": [["Lu", "4c", 0, 0.1407, 0.25], ["Si", "4c", 0, 0.4216, 0.25]]}}, "values": {"volume_Å3_per_atom": 20.03, "density_g_per_cm3": 8.42, "formation_energy_eV_per_atom": -0.789, "band_gap_eV": 0.0, "magnetic_order": "none"}, "notes_on_the_results": {"notes": ["Relaxed LuSi: space group Cmcm, 4 atoms in the primitive cell, 20.03 Å³ per atom, 8.42 g/cm³", "Neighbours: Lu has 7 Si (4 at 2.87, 1 at 2.88 and 2 at 3.07 Å) and 6 Lu (2 at 3.45 and 4 at 3.59 Å). Si has 2 Si at 2.48 Å (98° apart) and 7 Lu (4 at 2.87, 1 at 2.88 and 2 at 3.07 Å).", "Formation energy: −0.789 eV per atom, from hcp Lu (space group P6_3/mmc) and Si (space group Fd-3m).", "Magnetism: no moments. No lower state came from starting with parallel spins.", "Band gap (PBE): none, so it is a metal. The density of states at the Fermi level, averaged over about 0.1 eV, is 0.46 per eV per atom."]}, "run_times": {"this_calculation": ["PBE single point, 4 runs (4 atoms): from 3 s (120 k-points, spin-polarised) to 4 s (400 k-points, spin-polarised, light settings) on 4 vCPUs (AMD EPYC), summing to 14 s.", "PBE relaxation (4 atoms, 480 k-points, 6 steps): 5 s on 4 vCPUs (AMD EPYC).", "PBE relaxation (4 atoms, 2,560 k-points, 5 steps): 8 s on 16 vCPUs (AMD EPYC).", "PBE single point with band energies (4 atoms, 576 k-points, bands at 428 k-points): 9 s on 4 vCPUs (AMD EPYC).", "Together these used 4.0 vCPU-minutes."]}}